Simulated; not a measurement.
{"formula": "Sr2CaCu4O8", "space_group": "Cmmm", "property": "relaxed structure and formation energy", "method": {"name": "r²SCAN", "program": "dft", "known_error": "On oxides and halides in our tests, it missed measured formation enthalpies by 0.07 eV per atom and volumes by 1% on average. Its competing phases and elements may have used any of our builds. Put on one zero, their energies agreed within 0.13 meV per atom in nine of ten, but about one magnetic run in fifty ended in another state."}, "notes": ["A learned potential took the relaxation's first steps, and DFT finished it. No distortion of lower symmetry was looked for, except any that an order of spins or orbitals brings, so the crystal may be unstable against one.", "The hull is built from a list of measured and predicted phases of these elements, in the same method. Most of those were relaxed by a learned potential and then loosely by DFT, which in a few left the potential's cell as it was.", "In our tests the cohesive energies of 22 transition metals missed by 0.4 eV per atom on average, and a compound carries its elements' errors in proportion.", "The states at the Fermi level are averaged over about 0.1 eV.", "A label such as Cu1 counts that element's sites, in the structure's order.", "The formation energy is relative to fcc Sr (ferromagnetic in r²SCAN, unlike the real metal; the moments lower that metal by about 8 meV per Sr atom), fcc Ca, fcc Cu and O₂ molecules.", "Our list of phases has no other structure of this formula, so none was compared."], "caution": "Some of these results are doubtful; see the notes after them.", "structure": {"cell": {"a": 3.779, "b": 26.743, "c": 3.727}, "sites": [["Sr", "4i", 0, 0.1309, 0], ["Ca", "2a", 0, 0, 0], ["Cu", "4j", 0, 0.2879, 0.5], ["Cu", "4j", 0, 0.4364, 0.5], ["O", "4i", 0, 0.4421, 0], ["O", "4j", 0, 0.0585, 0.5], ["O", "4j", 0, 0.2176, 0.5], ["O", "4j", 0, 0.3553, 0.5]], "relaxed_in": "r²SCAN", "before_relaxation": {"source": "a calculated one, made by putting other elements into a structure from the Materials Project or the Crystallography Open Database and relaxing it with the learned potential PET-OMat", "space_group": "Cmmm", "cell": {"a": 3.826, "b": 27.187, "c": 3.76}, "sites": [["Sr", "4i", 0, 0.1311, 0], ["Ca", "2a", 0, 0, 0], ["Cu", "4j", 0, 0.2877, 0.5], ["Cu", "4j", 0, 0.4348, 0.5], ["O", "4i", 0, 0.4426, 0], ["O", "4j", 0, 0.0583, 0.5], ["O", "4j", 0, 0.2178, 0.5], ["O", "4j", 0, 0.355, 0.5]]}}, "values": {"formation_energy_eV_per_atom": -1.715, "energy_above_hull_meV_per_atom": 23, "cohesive_energy_eV_per_atom": 4.65, "band_gap_eV": 0.0, "states_at_fermi_level_per_eV_per_atom": 0.22, "unenhanced_sommerfeld_coefficient_mJ_per_K2_per_mol_of_atoms": 0.51, "density_g_per_cm3": 5.27, "volume_Å3_per_atom": 12.55, "magnetic_order": "none", "kind_of_order_is_decided_in_this_method": false, "list_of_orders": [{"order": "spins opposed in all of the Cu2–Cu2 pairs at 3.39 Å (0.2 μB on Cu)", "energy_meV_per_magnetic_atom": -7.0}, {"order": "parallel spins (0.2 μB on Cu)", "energy_meV_per_magnetic_atom": -3.6}, {"order": "parallel spins (0.1 μB on Cu)", "energy_meV_per_magnetic_atom": -3.0}, {"order": "no moments", "energy_meV_per_magnetic_atom": 0}], "dimensions_of_bonding": 3, "is_polar": false, "nearest_neighbours_Å": {"Cu–O": 1.8, "Ca–O": 2.43, "Sr–O": 2.68}, "neighbours": {"Sr": "10 O at 2.68 to 2.97 Å", "Ca": "8 O (4 at 2.43 and 4 at 2.44 Å) [CaO₈ cube]", "Cu1": "4 O (1 at 1.80, 1 at 1.88 and 2 at 1.90 Å) [CuO₄ square, angles 86 to 94°]", "Cu2": "5 O (2 at 1.87, 2 at 1.89 and 1 at 2.17 Å) [CuO₅ square pyramid]", "O1 and O2": "2 Cu at 1.87 to 1.89 Å (171 to 172° apart), 2 Ca at 2.43 to 2.44 Å and 2 Sr at 2.69 to 2.72 Å", "O3": "3 Cu (1 at 1.88 and 2 at 1.90 Å) and 2 Sr at 2.97 Å", "O4": "2 Cu at 1.80 and 2.17 Å (180° apart) and 4 Sr at 2.68 Å"}, "shortest_distances_of_other_pairs_Å": {"Cu–Cu": 2.77, "Ca–Cu": 3.15, "Sr–Cu": 3.21, "Sr–Ca": 3.5, "Sr–Sr": 3.73, "Ca–Ca": 3.73}, "lowest_mixture_of_other_formulas": [{"formula": "SrCu2O4", "space_group": "I4_1/a", "share_of_atoms": 0.467, "formation_energy_eV_per_atom": -1.467, "structure_is_by_analogy": true}, {"formula": "SrCuO2", "space_group": "Cmcm", "share_of_atoms": 0.267, "formation_energy_eV_per_atom": -1.941, "structure_is_from": "the Materials Project"}, {"formula": "Ca2CuO3", "space_group": "Immm", "share_of_atoms": 0.16, "formation_energy_eV_per_atom": -2.418, "structure_is_from": "the Materials Project"}, {"formula": "CaCu3O4", "space_group": "Pm-3n", "share_of_atoms": 0.107, "formation_energy_eV_per_atom": -1.402, "structure_is_from": "the Materials Project"}], "energy_above_that_mixture_meV_per_atom": 23}, "notes_on_the_results": {"notes": ["In a separate calculation of its elastic constants at 0 K, a strain lowered the structure's energy, so it came out mechanically unstable. These values are for it undistorted.", "Through its 10 O, Sr shares faces with 4 Sr, 1 Ca and 4 Cu, edges with 4 Cu, and corners with 4 Sr, 4 Ca and 2 Cu. Through its 8 O, Ca shares faces with 2 Sr, edges with 4 Ca and 8 Cu, and corners with 8 Sr. Through its 4 O, Cu1 shares edges with 4 Sr and 2 Cu, and corners with 2 Sr and 3 Cu (Cu–O–Cu 171 to 180°). Through its 5 O, Cu2 shares faces with 4 Sr, edges with 4 Ca, and corners with 5 Cu (Cu–O–Cu 171 to 180°).", "The magnetic order is undecided, since the lowest states are too close to rank with confidence. One of them has a net moment of 0.5 μB per formula unit, and the values are for another.", "This is the lowest state found from 11 collinear starts. The list's distances and energies, per magnetic atom, are from rougher runs with fewer k-points, on the structure relaxed from parallel spins. With the two compared states relaxed and with the full k-points, the lowest of them no longer lies lower. The atoms that count as magnetic here are half of the Cu.", "By the formula's charges, there are holes on its Cu or its anions, which r²SCAN may spread too far. So the real crystal may have moments or a gap, as most other salts with such holes do in our calculations."]}, "run_times": {"relaxation_and_ground_state": ["The learned potential PET-MAD, first guess at the structure, which DFT may not use (15 atoms): 16 s on 4 vCPUs (AMD EPYC).", "r²SCAN single point, 12 runs (15 atoms): from 13 s (140 k-points, light settings) to 35 s (140 k-points, spin-polarised, light settings) on 4 vCPUs (AMD EPYC), summing to 4.3 min.", "r²SCAN single point, 23 runs: from 12 s (15 atoms, 448 k-points) to 38 s (30 atoms, 98 k-points, spin-polarised, light settings) on 16 vCPUs (AMD EPYC), summing to 9.4 min.", "r²SCAN relaxation, 4 runs: from 13 s (15 atoms, 196 k-points, 5 steps) to 38 s (30 atoms, 98 k-points, spin-polarised, 4 steps) on 16 vCPUs (AMD EPYC), summing to 1.8 min.", "r²SCAN single point with band energies (15 atoms, 256 k-points, bands at 206 k-points): 18 s on 16 vCPUs (AMD EPYC).", "Together these used 3.4 vCPU-hours."]}}